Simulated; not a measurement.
{"formula": "ZnGa5", "space_group": "Cmmm", "property": "relaxed structure and formation energy", "method": {"name": "r²SCAN", "program": "dft", "known_error": "On alloys and other crystals with few anions or none in our tests, it missed measured formation enthalpies by 0.05 eV per atom and volumes by 1.5% on average. Its competing phases and elements may have used any of our builds. Put on one zero, their energies agreed within 0.13 meV per atom in nine of ten, but about one magnetic run in fifty ended in another state."}, "notes": ["A learned potential took the relaxation's first steps, and DFT finished it. No distortion of lower symmetry was looked for, except any that an order of spins or orbitals brings, so the crystal may be unstable against one.", "The hull is built from a list of measured and predicted phases of these elements, in the same method. Most of those were relaxed by a learned potential and then loosely by DFT, which in a few left the potential's cell as it was.", "The states at the Fermi level are averaged over about 0.1 eV.", "A label such as Ga1 counts that element's sites, in the structure's order.", "The formation energy is relative to hcp Zn and α-Ga."], "structure": {"cell": {"a": 4.083, "b": 12.614, "c": 4.001}, "sites": [["Zn", "2a", 0, 0, 0], ["Ga", "2c", 0.5, 0, 0.5], ["Ga", "4i", 0, 0.3373, 0], ["Ga", "4j", 0, 0.1641, 0.5]], "relaxed_in": "r²SCAN", "before_relaxation": {"source": "a calculated one from the Alexandria database", "space_group": "Cmmm", "cell": {"a": 4.05, "b": 13.084, "c": 4.122}, "sites": [["Zn", "2a", 0, 0, 0], ["Ga", "2c", 0.5, 0, 0.5], ["Ga", "4i", 0, 0.3369, 0], ["Ga", "4j", 0, 0.1631, 0.5]]}}, "values": {"formation_energy_eV_per_atom": 0.13, "energy_above_hull_meV_per_atom": 130, "cohesive_energy_eV_per_atom": 2.48, "band_gap_eV": 0.0, "states_at_fermi_level_per_eV_per_atom": 0.33, "unenhanced_sommerfeld_coefficient_mJ_per_K2_per_mol_of_atoms": 0.78, "density_g_per_cm3": 6.67, "volume_Å3_per_atom": 17.17, "magnetic_order": "none", "dimensions_of_bonding": 3, "is_polar": false, "nearest_neighbours_Å": {"Ga–Ga": 2.86, "Zn–Ga": 2.86}, "neighbours": {"Zn": "12 Ga (4 at 2.86, 4 at 2.88 and 4 at 2.89 Å) [cuboctahedron]", "Ga1": "4 Zn at 2.86 Å and 8 Ga (4 at 2.87 and 4 at 2.91 Å) [cuboctahedron]", "Ga2": "10 Ga at 2.86 to 3.00 Å and 2 Zn at 2.89 Å [cuboctahedron]", "Ga3": "10 Ga at 2.86 to 2.98 Å and 2 Zn at 2.88 Å [cuboctahedron]"}, "lowest_mixture_of_other_formulas": [{"formula": "Ga", "share_of_atoms": 0.833}, {"formula": "Zn", "share_of_atoms": 0.167}], "energy_above_that_mixture_meV_per_atom": 130}, "notes_on_the_results": {"notes": ["Another structure of this formula, one built by analogy in space group C2/m, lies 1 meV per atom above the crystal, which counts as a tie, and has nearly the same volume.", "The relaxed crystal is itself among the listed phases, one from Alexandria.", "No moments survive from a start with parallel spins."]}, "run_times": {"relaxation_and_ground_state": ["The learned potential PET-MAD, first guess at the structure, which DFT may not use (6 atoms): 15 s on 4 vCPUs (AMD EPYC).", "r²SCAN single point, 3 runs (6 atoms): from 7 s (120 k-points, spin-polarised) to 11 s (288 k-points, spin-polarised, light settings) on 4 vCPUs (AMD EPYC), summing to 25 s.", "r²SCAN relaxation (6 atoms, 405 k-points, 15 steps): 38 s on 4 vCPUs (AMD EPYC).", "r²SCAN relaxation (6 atoms, 768 k-points, 14 steps): 16 s on 16 vCPUs (AMD EPYC).", "r²SCAN single point with band energies (6 atoms, 400 k-points, bands at 352 k-points): 6 s on 16 vCPUs (AMD EPYC).", "Together these used 11 vCPU-minutes."]}}